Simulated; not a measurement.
{"formula": "GdInO3", "space_group": "P6_3cm", "property": "surface energy and band edges", "of": {"face": "(0 0 0 1)", "terminations": ["2 O, with 3 In at 0.32 Å beneath it as cut", "3 O, with 2 Gd at 0.80 Å beneath it as cut"]}, "method": {"name": "r²SCAN on a slab", "program": "dft"}, "notes": ["The cut breaks 8.6 In–O (2.10 Å) and 5.7 Gd–O (2.58 Å) bonds per nm², for the two new faces together.", "The slab's two sides differ, so its energy and stress are their means, and any pair of numbers is in the order of the terminations.", "The slab is bare and stoichiometric. A learned potential (PET-OMat, with Tb for Gd) chose its cut.", "The remaining notes are on the crystal's structure and ground state.", "The gap of an oxide of Zn, Cd, In or tetravalent Sn in r²SCAN is often half the real one.", "r²SCAN can choose the wrong magnetic order, or give one to a crystal that really has none."], "caution": "Some of these results are doubtful; see the notes after them.", "values": {"mean_surface_energy_J_per_m2": null, "ionisation_energy_eV": null, "electron_affinity_eV": null}, "structure": {"cell": {"a": 6.358, "c": 12.344}, "sites": [["Gd", "2a", 0, 0, 0], ["Gd", "4b", "1/3", "2/3", 0.0363], ["In", "6c", 0.3335, 0, 0.2708], ["O", "2a", 0, 0, 0.3], ["O", "4b", "1/3", "2/3", 0.2452], ["O", "6c", 0.3065, 0, 0.101], ["O", "6c", 0.3611, 0, 0.4392]], "relaxed_in": "r²SCAN", "starting_structure": "a measured one from the Crystallography Open Database", "slab": {"atoms": 60, "thickness_A": 24.7, "surface_cell": {"a": 6.36, "b": 6.36, "gamma": 120.0}}}, "ground_state": {"method": "r²SCAN", "program": "dft", "energy_above_hull_meV_per_atom": 0, "magnetic_order": "ferrimagnetic", "kind_of_order_is_decided_in_this_method": false}, "notes_on_the_results": {"notes": ["As cut, the slab has an electric field inside, from a polar cut or from charge that passes between its sides, and it wasn't relaxed. Another termination of this face needn't have one. Such a field tilts a slab's levels, and makes its energy depend on its thickness. So its figures are unreliable, and none is given as a value.", "The remaining notes are on the crystal's structure and ground state.", "Learned potentials relaxed some other structures of this formula and put them higher, and DFT didn't calculate them, so one may still be lower.", "The magnetic order is undecided, since the lowest states are too close to rank with confidence.", "The gap depends on the order: in r²SCAN and on the same k-points, another state, with opposed spins and no net moment, has a gap that is 0.12 eV wider."], "on_the_method": {"known_error": "None applies, since it gives no value."}}, "run_times": {"this_property": ["The learned potential PET-OMat, first guess at the structure, which DFT may not use (30 atoms): 5 s on 4 vCPUs (AMD EPYC).", "The learned potential PET-OMat, screening and relaxations of candidate slabs, 6 runs: from 14 s (at most 96 atoms) to 6.9 min (at most 200 atoms, 8 faces) on 16 vCPUs, summing to 19 min.", "r²SCAN relaxation in a fixed cell, 6 runs (spin-polarised, cell with vacuum): from 1.8 min (60 atoms, 6 k-points, 6 steps) to 8.1 min (180 atoms, 4 k-points, 6 steps) on 16 vCPUs (AMD EPYC), summing to 30 min.", "r²SCAN single point, 12 runs (spin-polarised): from 61 s (60 atoms, 16 k-points, cell with vacuum) to 9.6 min (240 atoms, 4 k-points, cell with vacuum) on 16 vCPUs (AMD EPYC), summing to 41 min.", "r²SCAN single point, 5 runs (spin-polarised): from 38 s to 90 s (both of those: 30 atoms, 32 k-points) on 4 vCPUs (AMD EPYC), summing to 5.8 min.", "r²SCAN single point with band energies, 2 runs (spin-polarised, cell with vacuum): 5.0 min (90 atoms, 8 k-points, bands at 14 k-points) and 14 min (180 atoms, 4 k-points, bands at 12 k-points) on 16 vCPUs (AMD EPYC).", "r²SCAN single point with band energies (30 atoms, 32 k-points, bands at 1 k-point, spin-polarised): 37 s on 4 vCPUs (AMD EPYC).", "r²SCAN single point with band energies (240 atoms, 4 k-points, bands at 14 k-points, spin-polarised, cell with vacuum): 26 min on 32 vCPUs (Intel Xeon).", "HSE06 single point (30 atoms, 32 k-points, spin-polarised): 84 s on 16 vCPUs (AMD EPYC).", "HSE06 single point, 2 runs (spin-polarised, cell with vacuum): 59 min (150 atoms, 1 k-point) and 3.8 h (120 atoms, 2 k-points) on 32 vCPUs (Intel Xeon).", "HSE06 single point (60 atoms, 2 k-points, spin-polarised, cell with vacuum): 33 min on 16 vCPUs (AMD EPYC).", "Together these used 204 vCPU-hours.", "These runs were for 4 cuts of its faces together."]}}